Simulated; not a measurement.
{"step": "H2* + Br* → HBr* + H*", "covered_by": "Br*, 8 in the cell, or 7.2 a nm²", "face": "Mo(321)", "about": "Part of a network of reactions for the thermal atomic layer deposition of Mo on itself. The slab was cut from the crystal at rev-vdW-DF2's lattice (a = 3.149 Å), and is 8.2 Å thick, with its lowest 45% of atoms held. It has narrow (110) terraces, between close-packed steps. In rev-vdW-DF2's tests of this slab with Cl, CO and an adatom, a finer k-mesh than the energies' moved an energy of adsorption by up to 0.02 eV (0.9%), a wider cell (where the site was the same) by 0.010 eV (0.5%), and more held layers by 0.007 eV (0.4%), where the percentages are of those energies' mean size.", "method": "Plane-wave PAW DFT in our DFT code. rev-vdW-DF2 made the structures and vibrations, from starts that learned potentials proposed, and r²SCAN+rVV10, optB88-vdW and RPBE are single points on those structures. optB88-vdW is close kin to rev-vdW-DF2, so their agreement shows little. RPBE has no dispersion, so it binds large fragments too weakly, to the slab and to each other. A star marks what is adsorbed. Energies are electronic, with no zero-point energy unless they say so. PET-MAD ran with D3 dispersion. The slab is Mo66, with its lowest 30 atoms held, in a cell of 1.11 nm² by 25 Å, with a dipole correction. Its k-mesh is 2×2 shifted for structures and 3×3 for energies, which are extrapolated from a Gaussian smearing of 0.2 eV. Each energy had a search for lower electronic states. rev-vdW-DF2's also tested for a magnet, and the other methods have spin only where it found one. In a bond or a structure the slab's atoms are marked (s) and the layer's (l), and z is from the slab's highest atom under the layer alone. Atoms count as bonded within 1.22 times the sum of their covalent radii plus 0.1 Å, and hollows of different stacking aren't told apart. Wavenumbers are with the slab held still, so by the reduced mass the stretch of a bond to one of its atoms is too low, by up to about half where that atom is much the lighter. The layer is held still too, so the stretch of a heavy atom's bond to one of its light atoms can be several times too low. The layer's copies are spectators, and whatever the equation names is added to them. Every structure has that same count, which stay whole on the slab but are arranged anew, and its energy is taken against the layer alone, as its own search arranged it, which needn't be the lowest way. What is added can squeeze the spectators into the rest of a small cell, which can cost more than on a wide face at this coverage. Only a metal atom that is added, bare or in a complex, may bond to spectators, and not if one of its ligands is their like. Any other bond to one counts as another species, and so as another step. Whether such a layer would form, or last at a process's temperature, isn't tested here. Each reactant and product is at its lowest found, in a cell of its own with the whole layer. But H2* was sought by landing the free molecule, so a lower form may lie behind a barrier. A path may pass through such a form, and the values still count from the given one.", "the_layer_alone_in_rev-vdW-DF2": {"copies_by_their_bonds": {"Br to 3 Mo": 5, "Br to 2 Mo": 3}}, "search": "The learned potential PET-MAD began 36 scans and 80 guesses with the bonds half made, tried tops in 80 further arrangements of the spectators, and refined the lowest. DFT tried 1 of its lowest paths, and a lower one may exist. Moves between sites, of the spectators too, are taken to be faster than the step.", "known_errors": ["Against 15 barriers of small molecules on Ru, Rh, Ir and NiAl, derived from measurements (three are those of functionals that match molecular beams, one of them RPBE), the mean absolute error was 0.41 eV (46% of the mean size) in rev-vdW-DF2, 0.50 (55%) in r²SCAN+rVV10, 0.35 (39%) in optB88-vdW and 0.16 (18%) in RPBE. On average rev-vdW-DF2 put the 7 from the gas 0.56 eV (77%) too low, the 5 splittings on the surface 0.29 eV (31%) too low and the 3 recombinations 0.28 eV (22%) too high. In rev-vdW-DF2, 29 differences between them of over 0.2 eV (0.87 on average) were 58% off, and 86% had the right sign. So rev-vdW-DF2 missed our pass mark (0.2 eV and 25%, with differences under 50% off and 85% right in sign). RPBE met it. Trends between faces are barely tested. No measured case had a halogen, a precursor or a large ligand, or was on Mo or a silicide.", "That check is of clean faces. Among spectators only two values were checked, water's binding among O on Ru and CO's barrier to burning among O on Rh (with 0.44 of a layer, against the measured 0.5), and the mean absolute error was 0.18 eV (20% of the mean size) in rev-vdW-DF2, 0.33 (37%) in r²SCAN+rVV10, 0.18 (21%) in optB88-vdW and 0.27 (30%) in RPBE. These are too few for a pass.", "A lower arrangement may exist. A fragment that is no step's reactant has seldom had such a start.", "Of 161 random states and tops on covered faces, a search twice as long from another seed found one lower by over 0.1 eV for 29 (18%), by 1.12 eV at most, and only a higher one for 25. It found one for 1 of the 2 that had none.", "In 14 random cases with no spin in the narrower cells, VASP's r²SCAN+rVV10 gave the saddles' heights over their two ends within 0.008 eV of this program's on average (1.0% of their mean size), and 0.04 eV at worst."], "outcome": "On the lowest proposed path DFT couldn't converge this step's saddle, so the barrier is only an estimate, which may be too high or too low. The top is no stationary point: DFT relaxed it with its reacting coordinates held where PET-MAD's path was highest, and with springs on any other bond within the adsorbate that was about to part. ", "reaction_energy_eV": {"covered": {"rev-vdW-DF2": 0.83, "r²SCAN+rVV10": 0.86, "optB88-vdW": 0.82, "RPBE": 0.72, "range": "0.14 eV, 17% of their mean size (0.04 eV without RPBE)", "signs": "agree"}, "clean": {"rev-vdW-DF2": 1.64, "r²SCAN+rVV10": 1.77, "optB88-vdW": 1.67, "RPBE": 1.67}}, "in_rev-vdW-DF2": {"apart": {"H2*": "H to 1 Mo (×2)", "Br*": "Br to 3 Mo", "HBr*": "Br to 1 Mo", "H*": "H to 3 Mo"}, "at_the_top": {"bonds_to_the_slab_Å": {"H1–Mo(s)": [2.08], "H2–Mo(s)": [1.95, 1.96], "Br3–Mo(s)": [2.96]}, "own_bonds_Å": {"H1–Br3": 1.75}, "bader_charge_e": -0.56, "bader_charges_e": {"H1": 0.14, "H2": -0.33, "Br3": -0.36}, "work_function_eV": {"the_layer_alone": 4.8, "with_it": 4.92}, "wavenumbers_cm-1": "111i 21 75 186 411 628 953 1171 1409", "to_the_nearest_spectators_Å": ["H2–Br(l) 2.76", "Br3–Br(l) 3.46", "Br3–Br(l) 3.53"], "structure_Å": "H1 0.00 0.00 1.55; H2 -0.40 -0.21 0.63; Br3 0.34 1.01 2.93; Mo(s) 0.90 1.11 0.03; Mo(s) 0.18 -1.27 -0.91; Br(l) -2.93 -1.21 1.07; Br(l) 3.26 1.43 1.12; Br(l) -2.73 2.04 1.54"}}, "doubts": ["Some of these results are doubtful; see the notes after them."], "notes_on_the_results": {"doubts": ["On PET-MAD 8 of 40 starts of H2* on the clean face broke up, so it may split as it lands. Its state is only the lowest that stayed whole."]}, "run_times": ["a search for a fragment's layers with the learned potential PET-MAD (80 atoms): 1,200 s on 16 vCPUs (AMD EPYC).", "anneals by molecular dynamics, and relaxations with a learned potential, and not DFT (74 atoms): 99 s on one shared H100.", "relaxations with a learned potential, and not DFT (74 atoms): 1 s on one shared H100.", "rev-vdW-DF2 relaxation of a slab in our DFT code, 5 runs (74 atoms): 63 to 287 s each on 16 vCPUs (AMD EPYC, Intel Xeon).", "rev-vdW-DF2 single point on a slab in our DFT code, with a search for lower electronic states, 3 runs (74 to 77 atoms): 50 to 382 s each on 16 vCPUs (AMD EPYC, Intel Xeon).", "a search for a fragment's poses with the learned potential PET-MAD (68 atoms): 191 s on 16 vCPUs (AMD EPYC).", "a search for a step's saddles with the learned potential PET-MAD, 2 runs (69 to 77 atoms): 625 to 2,799 s each on 16 vCPUs (AMD EPYC).", "a search for a fragment's poses among spectators with the learned potential PET-MAD (76 atoms): 272 s on 16 vCPUs (AMD EPYC).", "rev-vdW-DF2 search for a saddle and its ends in our DFT code, with the learned potential PET-MAD choosing the steps (77 atoms): 3,441 s on 16 vCPUs (AMD EPYC).", "r²SCAN+rVV10 single point on a slab in our DFT code, with a search for lower electronic states, 2 runs (74 to 77 atoms): 167 to 234 s each on 16 vCPUs (AMD EPYC).", "optB88-vdW single point on a slab in our DFT code, with a search for lower electronic states, 2 runs (74 to 77 atoms): 48 to 78 s each on 16 vCPUs (AMD EPYC).", "RPBE single point on a slab in our DFT code, with a search for lower electronic states, 2 runs (74 to 77 atoms): 71 to 135 s each on 16 vCPUs (AMD EPYC, Intel Xeon).", "rev-vdW-DF2 force constants of an adsorbate by finite differences in our DFT code (77 atoms): 224 s on 16 vCPUs (AMD EPYC)."]}